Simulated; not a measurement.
{"formula": "Nb9O21(AsO4)", "space_group": "C2", "property": "relaxed structure and formation energy", "method": {"name": "r²SCAN", "program": "dft", "known_error": "On oxides and halides in our tests, it missed measured formation enthalpies by 0.07 eV per atom and volumes by 1% on average. Its competing phases and elements may have used any of our builds. Put on one zero, their energies agreed within 0.13 meV per atom in nine of ten, but about one magnetic run in fifty ended in another state."}, "notes": ["A learned potential took the relaxation's first steps, and DFT finished it. No distortion of lower symmetry was looked for, except any that an order of spins or orbitals brings, so the crystal may be unstable against one.", "The hull is built from a list of measured and predicted phases of these elements, in the same method. Most of those were relaxed by a learned potential and then loosely by DFT, which in a few left the potential's cell as it was.", "In our tests the cohesive energies of 22 transition metals missed by 0.4 eV per atom on average, and a compound carries its elements' errors in proportion.", "A label such as Nb1 counts that element's sites, in the structure's order.", "The formation energy is relative to bcc Nb, black As (not its usual form) and O₂ molecules.", "The relaxed crystal is itself among the listed phases, one from the Materials Project.", "The gap in r²SCAN is typically 20 to 30% too narrow, by our tests."], "structure": {"cell": {"a": 22.256, "b": 3.829, "c": 15.737, "beta": 135}, "sites": [["Nb", "2a", 0, 0, 0], ["Nb", "4c", 0.1069, 0.9618, 0.3251], ["Nb", "4c", 0.1155, 0.9668, 0.7892], ["Nb", "4c", 0.1737, 0.4522, 0.5582], ["Nb", "4c", 0.2182, 0.9569, 0.1114], ["As", "2b", 0, 0.7094, 0.5], ["O", "2a", 0, 0.4712, 0], ["O", "4c", 0.0115, 0.9663, 0.7307], ["O", "4c", 0.0517, 0.4734, 0.4777], ["O", "4c", 0.0512, 0.9633, 0.1675], ["O", "4c", 0.074, 0.9454, 0.6257], ["O", "4c", 0.1123, 0.4642, 0.3634], ["O", "4c", 0.1163, 0.9632, 0.0651], ["O", "4c", 0.1467, 0.4548, 0.8044], ["O", "4c", 0.1577, 0.9642, 0.5109], ["O", "4c", 0.1757, 0.9472, 0.9579], ["O", "4c", 0.2178, 0.9713, 0.3935], ["O", "4c", 0.2192, 0.4524, 0.7077], ["O", "4c", 0.249, 0.9549, 0.8613]], "relaxed_in": "r²SCAN", "before_relaxation": {"source": "a calculated one from the Materials Project", "space_group": "C2", "cell": {"a": 22.436, "b": 3.865, "c": 15.865, "beta": 135}, "sites": [["Nb", "2a", 0, 0, 0], ["Nb", "4c", 0.1072, 0.9608, 0.3257], ["Nb", "4c", 0.1151, 0.9676, 0.788], ["Nb", "4c", 0.173, 0.4519, 0.5578], ["Nb", "4c", 0.2184, 0.9579, 0.1111], ["As", "2b", 0, 0.7101, 0.5], ["O", "2a", 0, 0.4723, 0], ["O", "4c", 0.0108, 0.9668, 0.7294], ["O", "4c", 0.0505, 0.4739, 0.4762], ["O", "4c", 0.051, 0.9623, 0.1674], ["O", "4c", 0.0743, 0.9463, 0.6248], ["O", "4c", 0.1127, 0.4636, 0.3642], ["O", "4c", 0.1164, 0.9637, 0.0654], ["O", "4c", 0.1466, 0.4562, 0.8037], ["O", "4c", 0.1571, 0.9635, 0.5105], ["O", "4c", 0.1753, 0.9485, 0.9571], ["O", "4c", 0.2183, 0.9709, 0.3936], ["O", "4c", 0.2187, 0.4525, 0.7079], ["O", "4c", 0.2485, 0.9558, 0.8612]]}}, "values": {"formation_energy_eV_per_atom": -2.746, "energy_above_hull_meV_per_atom": 0, "cohesive_energy_eV_per_atom": 6.51, "band_gap_eV": 2.73, "gap_is_direct": false, "least_direct_gap_eV": 2.87, "density_g_per_cm3": 4.59, "volume_Å3_per_atom": 13.55, "magnetic_order": "none", "dimensions_of_bonding": 3, "is_polar": true, "nearest_neighbours_Å": {"As–O": 1.68, "Nb–O": 1.79}, "neighbours": {"Nb1": "6 O (1 at 1.80, 4 at 2.00 and 1 at 2.02 Å) [NbO₆ octahedron, uneven bonds, angles 86 to 94°]", "Nb2 and Nb5": "6 O at 1.83 to 2.27 Å [NbO₆ octahedron, uneven bonds, angles 75 to 105°]", "Nb3 and Nb4": "6 O (5 at 1.79 to 2.04 and 1 at 2.31 Å) [NbO₆ octahedron, uneven bonds, angles 73 to 107°]", "As": "4 O at 1.68 Å [AsO₄ tetrahedron, angles 107 to 115°]", "O1, O2 and O12": "2 Nb (1 at 1.79 to 1.80 and 1 at 2.02 to 2.11 Å) (176 to 180° apart)", "O3 and O5": "1 As at 1.68 Å and 1 Nb at 2.03 Å (As–O–Nb 135°)", "O4, O7, O10 and O11": "2 Nb at 1.83 to 2.00 Å (171 to 174° apart)", "O6 and O13": "3 Nb (2 at 1.98 to 1.99 and 1 at 2.31 Å, the nearest two 149° apart)", "O8 and O9": "3 Nb at 1.95 to 2.27 Å"}, "shortest_distances_of_other_pairs_Å": {"Nb–Nb": 3.39}, "lowest_mixture_of_other_formulas": [{"formula": "Nb2O5", "space_group": "C2/c", "share_of_atoms": 0.8, "formation_energy_eV_per_atom": -2.889, "structure_is_from": "the Materials Project"}, {"formula": "NbO(AsO4)", "space_group": "P4/n", "share_of_atoms": 0.2, "formation_energy_eV_per_atom": -2.112, "structure_is_from": "OQMD"}], "energy_above_that_mixture_meV_per_atom": -13}, "notes_on_the_results": {"notes": ["Through its 6 O, Nb1 shares corners with 6 Nb (Nb–O–Nb 174 to 180°). Through their 6 O, Nb2 and Nb5 each share edges with 2 Nb, and corners with 5 Nb (Nb–O–Nb 149 to 176°). Through their 6 O, Nb3 and Nb4 each share edges with 2 Nb, and corners with 4 Nb (Nb–O–Nb 148 to 176°) and 1 As. Through its 4 O, As shares corners with 4 Nb.", "Another structure of this formula, one from the Materials Project in space group P4/n, is level with the crystal, and has nearly the same volume.", "No moments survive from a start with parallel spins.", "The band gap is indirect, from a point near k = (0, 0.5, 0.49) to a point near k = (1, 0.26, −1). The least direct gap lies at a point near k = (1, 0.24, −1). Here k is in the reciprocal axes of the conventional cell."]}, "run_times": {"relaxation_and_ground_state": ["The learned potential PET-MAD, first guess at the structure, which DFT may not use (35 atoms): 18 s on 4 vCPUs (AMD EPYC).", "r²SCAN single point, 2 runs (35 atoms): 81 s (24 k-points, spin-polarised) and 91 s (80 k-points) on 4 vCPUs (Intel Xeon).", "r²SCAN relaxation (35 atoms, 24 k-points, 6 steps): 68 s on 4 vCPUs (Intel Xeon 6975P-C).", "r²SCAN single point with band energies, 2 runs (35 atoms, 24 k-points): 1.8 min (bands at 35 k-points) and 2.2 min (bands at 75 k-points) on 4 vCPUs (Intel Xeon).", "r²SCAN single point with band energies (35 atoms, 24 k-points, bands at 44 k-points): 37 s on 16 vCPUs (Intel Xeon).", "Together these used 43 vCPU-minutes."]}}